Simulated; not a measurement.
{"formula": "Y3Ag2Au", "space_group": "P4/mmm", "property": "Mössbauer parameters", "of": {"nucleus": "197Au"}, "method": {"name": "r²SCAN", "program": "dft", "known_error": "Those of linear gold(I) were 11 to 38% too small, and those of square-planar gold(III) up to 1.9 mm/s off, most of all where the measured one is near zero."}, "notes": ["Spin–orbit coupling is left out, which can move the gradients at and beside Au. In our tests it moved some heavy elements' by next to nothing, and Bi's in Bi₂Se₃ by over half.", "The line was fitted to shifts from −1.47 to +2.45 mm/s, so one outside that range may be further off."], "caution": "The crystal's structure or ground state is in some doubt; see the notes after the results.", "structure": {"cell": {"a": 3.611, "c": 10.832}, "sites": [["Y", "1a", 0, 0, 0], ["Y", "2g", 0, 0, 0.3378], ["Ag", "2h", 0.5, 0.5, 0.1666], ["Au", "1d", 0.5, 0.5, 0.5]], "relaxed_in": "r²SCAN", "starting_structure": "a calculated one from the Alexandria database"}, "values": {"sites": {"Au": {"isomer_shift_mm_per_s": null, "quadrupole_splitting_mm_per_s": -0.46, "Vzz_1e21_V_per_m2": -4.34, "asymmetry": 0, "Vzz_axis": "along c"}}}, "ground_state": {"method": "r²SCAN", "program": "dft", "energy_above_hull_meV_per_atom": 9, "magnetic_order": "none"}, "notes_on_the_results": {"notes": ["The parameters are for atoms at rest. Velocities are for the γ ray of 77.3 keV. The splitting has the sign of eQVzz, for the ground level's tabulated quadrupole moment Q of +547 mb (Stone, IAEA, INDC(NDS)-0833, 2021).", "At Au the isomer shift comes out as +6.14 mm/s.", "At Au, a coarser mesh of k-points changes the quadrupole splitting by 0.03 mm/s.", "By Löwdin's projections in the DFT code, Au's d orbitals hold 9.59 electrons, and dxy + dx²−y² − (dxz + dyz)/2 − dz² is +0.01, with z along the axis of Vzz. These counts move charge from anions to cations, so they compare only between sites with like neighbours, and to about 0.03 electron. A positive imbalance makes Vzz more positive, but uneven p orbitals, which aren't counted, often outweigh it.", "The isomer shift is against a source in Pt, from the density at the nucleus by a straight line that is fitted to the measured shifts of 12 sites. It misses those by nearly a fifth of their range, so the shift isn't given as a value.", "The remaining notes are on the crystal's structure and ground state.", "Another structure of this formula, one from Alexandria in space group P-3m1, lies 5 meV per atom below the crystal."]}, "run_times": {"this_property": ["r²SCAN single point with electric field gradients (6 atoms, 2,890 k-points): 84 s on 4 vCPUs (Intel Xeon).", "r²SCAN single point with electric field gradients on a coarser k-mesh as a check (6 atoms, 1,296 k-points): 20 s on 4 vCPUs (Intel Xeon).", "r²SCAN single point (6 atoms, 588 k-points): 14 s on 4 vCPUs (AMD EPYC).", "Together these used 7.9 vCPU-minutes."]}}